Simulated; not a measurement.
{"material": "amorphous Ge₁₃S₄₉Se₂₇Te₁₁", "family": "selector and phase-change alloys", "design": {"base": "S", "second": "Ge", "second_percent": 13, "third": "Se", "third_percent": 27, "fourth": "Te", "fourth_percent": 11}, "nominal_atomic_percent": {"Ge": 13.0, "S": 49.0, "Se": 27.0, "Te": 11.0}, "method": "A learned potential (a NEP) cooled 6 melts of about 100 atoms (starting temperature 1200 K) at 0.7 K/ps, under 0.3 GPa, and another, PET-MAD, annealed them. r²SCAN+rVV10 then relaxed each glass's atoms and volume at 0 K. The melts were cooled under a load, which was chosen to bring six trial glasses near their measured densities. So fast a quench leaves more disorder than a real glass has, and the composition may really crystallise or unmix. The cells were relaxed in r²SCAN+rVV10 at one k-point, without spin, first by VASP and then more tightly by our DFT code, which moved a cell's atoms by up to 0.51 Å. The density, the neighbours, the spectrum and HSE06's levels are our DFT code's, of the cells as it left them. The moduli, the formation energy and any dielectric constant are VASP's, of the cells as VASP had left them. A cell counts as relaxed if no force is over 0.15 eV/Å. A learned potential proposes how the ions follow a strain or a field, and directions in which it slides are pinned. That can leave one cell's modulus a fifth too high. The moduli are Voigt's averages, an upper bound. Neighbours are counted within 0.4 Å of the sum of their covalent radii but not across four-membered rings, and their means are over the atoms. The mean bond length averages each kind of bond's median. The formation energy is from the elements' crystals and molecules, whose runs had their own cutoff and k-meshes, with no correction. The electrons' responses are plain r²SCAN's. The spectrum is our DFT code's, of independent electrons on a 2×2×2 mesh, with the empty bands raised by HSE06's shift. Tauc's line is fitted where α is 100,000 to 400,000 per cm. The index is at 1550 nm, from that spectrum alone. The index leaves out the defects' absorption, below the Tauc gap or under 0.25 eV in r²SCAN. From that cut up to the foot of the range of Tauc's fit, or to 0.2 eV above the cut if that is higher, ε₂ is capped by a curve of Tauc's form, (1 − cut/E)², which is scaled to meet the spectrum there, so that ε₂ falls to zero with no step. That shape is a choice. The index's standard error holds the cut and the cap still. A nearly gapless cell's index can be a fifth from the others'. The gap between a cell's HSE06 levels is left out where its gap at Γ in r²SCAN+rVV10 is under 0.25 eV, as such a cell may have a lower state with spin.", "check_against_measurements": {"summary": "Against measurements on chalcogenide films and glasses, this method's mean error, and its root-mean-square error in a change, were: density 3% low and 4% (32 cases, and 1 with no value); Young's modulus 14% low and 20% (32 cases); index 7% high and 11% (18 cases); dielectric constant κ 4% high and 24% (8 cases, and 2 with no value); Tauc gap 22% low and 29% (27 cases). Over amorphous materials of all sorts, they were 1% high and 2% for 50 bond lengths, and 1% high and 13% for 53 coordination numbers. Between like materials the Tauc gap did no better than predicting no change. There were too few cases to judge dielectric constant κ. No formation energy or thermal conductivity was compared. The check didn't have the cap on the spectrum, or our DFT code's relaxation, spectra and levels, so the errors with those are untested.", "properties": {"density": {"bar": "met", "least_change_taken_as_resolved": "10%"}, "Young's modulus": {"bar": "missed, with an error in a change of 20%, against a bar of 13% and 44% for predicting no change", "least_change_taken_as_resolved": "22%"}, "refractive index": {"bar": "missed, with an error in a change of 11%, against a bar of 3.5% and 22% for predicting no change", "least_change_taken_as_resolved": "13%"}, "mean bond length": {"bar": "missed, with an error in a change of 2.7% among films, against a bar of 2% and 22% for predicting no change", "least_change_taken_as_resolved": "4%"}, "mean coordination number": {"bar": "missed, with an error in a change of 13% (15% among films), against a bar of 10% and 69% for predicting no change", "least_change_taken_as_resolved": "17%"}}, "failed": {"Tauc gap, between like materials": "an error in a change of 29%, against a bar of 9% and 24% for predicting no change"}}, "density_g_per_cm3": {"mean": 3.393, "standard_error": 0.033, "cells": 6}, "youngs_modulus_gpa": null, "refractive_index": {"mean": 2.445, "standard_error": 0.031, "cells": 6}, "static_dielectric_constant": {"mean": 8.508, "standard_error": 0.639, "cells": 4}, "tauc_gap_ev": {"mean": 1.566, "standard_error": 0.068, "cells": 6}, "mean_coordination": {"mean": 2.28, "standard_error": 0.013, "cells": 6}, "mean_bond_length_angstrom": {"mean": 2.291, "standard_error": 0.002, "cells": 6}, "formation_energy_ev_per_atom": {"mean": -0.029, "standard_error": 0.002, "cells": 6}, "reuss_lower_bound_on_youngs_modulus_gpa": null, "neighbours": {"Ge": {"S": {"number": 2.936, "median_distance_angstrom": 2.242}, "Se": {"number": 1.026, "median_distance_angstrom": 2.38}, "Te": {"number": 0.026, "median_distance_angstrom": 2.586}}, "S": {"Ge": {"number": 0.779, "median_distance_angstrom": 2.242}, "S": {"number": 0.571, "median_distance_angstrom": 2.054}, "Se": {"number": 0.432, "median_distance_angstrom": 2.223}, "Te": {"number": 0.211, "median_distance_angstrom": 2.436}}, "Se": {"Ge": {"number": 0.494, "median_distance_angstrom": 2.38}, "S": {"number": 0.784, "median_distance_angstrom": 2.223}, "Se": {"number": 0.37, "median_distance_angstrom": 2.369}, "Te": {"number": 0.37, "median_distance_angstrom": 2.553}}, "Te": {"Ge": {"number": 0.03, "median_distance_angstrom": 2.586}, "S": {"number": 0.939, "median_distance_angstrom": 2.436}, "Se": {"number": 0.909, "median_distance_angstrom": 2.553}, "Te": {"number": 0.303, "median_distance_angstrom": 2.785}}}, "spectrum": {"note": "Near and below the gap it includes the defect states that so fast a quench leaves. There one cell's transition can dominate, and so coarse a mesh can exaggerate it. Points that those lowest transitions dominate are left out.", "photon_energy_ev": [1.1, 1.6, 2.1, 2.6, 3.1, 3.6, 4.1, 4.6], "epsilon_2": [0.193, 0.311, 1.399, 3.256, 4.835, 5.889, 5.94, 5.618]}, "each_cells_hse06_gap_between_levels_at_gamma_ev": [null, 1.862, 1.754, 0.934, 1.932, 1.209], "hse06_shift_of_the_spectrum_ev": 0.555, "each_cells_refractive_index": [2.483, 2.332, 2.459, 2.529, 2.368, 2.491], "notes_on_the_results": {"why_null": "Values of youngs_modulus_gpa and reuss_lower_bound_on_youngs_modulus_gpa that aren't known to be sound are left out.", "remarks": ["HSE06's highest filled and lowest empty levels at Γ may be a defect's.", "HSE06's shift is how much further apart it puts the six levels on each side of the gap, on average, than r²SCAN does.", "Tauc's line is fitted to the cells' mean r²SCAN spectrum of independent electrons, raised by HSE06's shift, where α is 100,000 to 400,000 cm⁻¹.", "The cells that have a spectrum have a mean density of 3.393 g/cm³.", "The index depends on the place and the shape of its cut. With a linear ramp from 0.2 eV below the cut to 0.2 eV above it, in place of the cap, it would be 2.455."]}, "run_times": ["melt and quench on a learned NEP in LAMMPS, and an anneal on PET-MAD-S 1.6, 6 runs (100 atoms): 930 to 1,439 s each on 4 vCPUs (AMD EPYC).", "r²SCAN+rVV10 relaxation in our DFT code, 6 runs (100 atoms): 69 to 147 s each on 8 vCPUs (AMD EPYC).", "r²SCAN optical spectrum and HSE06 levels in our DFT code, 6 runs (100 atoms): 89 to 199 s each on 16 vCPUs (AMD EPYC, Intel Xeon)."]}